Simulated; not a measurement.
{"formula": "Ca8H2As4O", "space_group": "I4/mmm", "property": "electric field gradients and quadrupole couplings", "method": {"name": "r²SCAN", "program": "dft", "known_error": "In our tests on 74 crystals, 83 quadrupole couplings of various elements lay typically 10% from the measured ones, and within 25% four times in five, though small ones can be far off."}, "notes": ["The gradients are for atoms at rest. Vzz is the tensor's principal value of largest size. A coupling is the size of eQVzz/h, for the isotope's tabulated quadrupole moment Q (Stone, IAEA, INDC(NDS)-0833, 2021). A site's number counts its element's sites in the structure's order.", "Our tests had no ²H. Where water or a CH₃, NH₃ or NH₄ group turns, a measured coupling is an average, and can be far smaller.", "The remaining notes are on the crystal's structure and ground state.", "The gap in r²SCAN is typically 20 to 30% too narrow, by our tests."], "values": {"sites": {"Ca1": {"Vzz_1e21_V_per_m2": -6.99, "asymmetry": 0.11, "isotope": "43Ca", "quadrupole_coupling_size_MHz": 6.89, "highest_NQR_line_MHz": 1.48}, "Ca2": {"Vzz_1e21_V_per_m2": -1.82, "asymmetry": 0.0, "isotope": "43Ca", "quadrupole_coupling_size_MHz": 1.8, "highest_NQR_line_MHz": 0.385}, "Ca3": {"Vzz_1e21_V_per_m2": -0.96, "asymmetry": 0.0, "isotope": "43Ca", "quadrupole_coupling_size_MHz": 0.951, "highest_NQR_line_MHz": 0.204}, "Ca4": {"Vzz_1e21_V_per_m2": -2.86, "asymmetry": 0.0, "isotope": "43Ca", "quadrupole_coupling_size_MHz": 2.82, "highest_NQR_line_MHz": 0.605}, "H": {"Vzz_1e21_V_per_m2": -0.024, "asymmetry": 0.0, "isotope": "2H", "quadrupole_coupling_size_MHz": 0.0017, "highest_NQR_line_MHz": 0.0013}, "As1": {"Vzz_1e21_V_per_m2": -1.62, "asymmetry": 0.0, "Vzz_axis": "along c (along its bonds to Ca and H)", "isotope": "75As", "quadrupole_coupling_size_MHz": 12.2, "highest_NQR_line_MHz": 6.11}, "As2": {"Vzz_1e21_V_per_m2": -3.46, "asymmetry": 0.0, "Vzz_axis": "along c (towards a neighbouring Ca)", "isotope": "75As", "quadrupole_coupling_size_MHz": 26.1, "highest_NQR_line_MHz": 13.0}, "O": {"Vzz_1e21_V_per_m2": 4.42, "asymmetry": 0.0, "isotope": "17O", "quadrupole_coupling_size_MHz": 2.74, "highest_NQR_line_MHz": 0.821}}}, "structure": {"cell": {"a": 4.474, "c": 31.896}, "sites": [["Ca", "4c", 0, 0.5, 0], ["Ca", "4d", 0, 0.5, 0.25], ["Ca", "4e", 0, 0, 0.0842], ["Ca", "4e", 0, 0, 0.3417], ["H", "4e", 0, 0, 0.2724], ["As", "4e", 0, 0, 0.1789], ["As", "4e", 0, 0, 0.4336], ["O", "2a", 0, 0, 0]], "relaxed_in": "r²SCAN", "starting_structure": "a calculated one, made by putting other elements into a structure from the Materials Project or the Crystallography Open Database and relaxing it with the learned potential PET-OMat"}, "ground_state": {"method": "r²SCAN", "program": "dft", "energy_above_hull_meV_per_atom": 16, "magnetic_order": "none"}, "notes_on_the_results": {"notes": ["By Löwdin's projections, As1's p orbital along the axis of Vzz holds 1.43 electrons, and the two across it 1.43 each on average; As2's p orbital along the axis of Vzz holds 1.45 electrons, and the two across it 1.43 each on average. These counts move charge from anions to cations, so they compare only between sites with like neighbours, and to about 0.03 electron. In our tests an imbalance of under 0.2 electron followed the gradient poorly."]}, "run_times": {"this_property": ["r²SCAN single point with electric field gradients (15 atoms, 144 k-points): 25 s on 4 vCPUs (Intel Xeon).", "r²SCAN single point (15 atoms, 144 k-points): 30 s on 4 vCPUs (Intel Xeon).", "Together these used 3.7 vCPU-minutes."]}}